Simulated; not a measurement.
{"formula": "K2CrSe3", "space_group": "C2/c", "property": "magnetic ground state among collinear orders", "method": {"name": "r²SCAN+rVV10", "program": "dft", "known_error": "On insulators without a U in our tests, it told rightly whether a magnet has a net moment or is an antiferromagnet in 124 of 135, missed measured ordered moments by 0.4 μB on average, and gave an order to 9 of 22 that really have none. Its competing phases and elements may have used any of our builds. Put on one zero, their energies agreed within 0.13 meV per atom in nine of ten, but about one magnetic run in fifty ended in another state."}, "notes": ["The moments are spins alone, and a site's is that within a sphere whose radius is about 0.4 of its atom's shortest bond.", "A label such as Se1 counts that element's sites, in the structure's order."], "caution": "Some of these results are doubtful; see the notes after them.", "values": {"magnetic_order": "ferromagnetic", "kind_of_order_is_decided_in_this_method": false, "net_moment_μB_per_formula_unit": 2.0, "magnetisation_T": 0.14, "site_moments_μB": {"Cr": 2.22, "Se1": -0.1, "Se2": -0.11}, "list_of_orders": [{"order": "parallel spins", "energy_meV_per_magnetic_atom": 0}, {"order": "spins opposed in none of the Cr–Cr pairs at 3.66 Å, all at 7.05 Å and all at 7.27 Å", "energy_meV_per_magnetic_atom": 2.7}, {"order": "spins opposed in none of the Cr–Cr pairs at 3.66 Å, half at 7.05 Å and half at 7.27 Å", "energy_meV_per_magnetic_atom": 12.2}, {"order": "spins opposed in 1/4 of the Cr–Cr pairs at 3.66 Å, half at 7.05 Å and 3/4 at 7.27 Å", "energy_meV_per_magnetic_atom": 21}, {"order": "spins opposed in all of the Cr–Cr pairs at 3.66 Å, half at 7.05 Å and half at 7.27 Å", "energy_meV_per_magnetic_atom": 49}]}, "structure": {"cell": {"a": 11.85, "b": 8.436, "c": 6.835, "beta": 97.88}, "sites": [["K", "8f", 0.1582, 0.1633, 0.1851], ["Cr", "4e", 0, 0.5778, 0.25], ["Se", "4e", 0, 0.8517, 0.25], ["Se", "8f", 0.1336, 0.4538, 0.4909]], "relaxed_in": "r²SCAN+rVV10", "starting_structure": "a calculated one from the Alexandria database"}, "ground_state": {"method": "r²SCAN+rVV10", "program": "dft", "energy_above_hull_meV_per_atom": 88}, "notes_on_the_results": {"notes": ["By their coarse meshes of k-points, the list's energies can be several meV off.", "The magnetic order is undecided, since the lowest states are too close to rank with confidence. One of them has opposed spins and no net moment, and the values are for another.", "This is the lowest state found from 12 collinear starts. The list's distances and energies, per Cr, are from rougher runs with fewer k-points, on the structure relaxed from parallel spins. With the full k-points, and relaxed only where that promised a gain, the best other state lies 2.7 meV per Cr higher. The gap depends on the order: in r²SCAN+rVV10 and on the same k-points, another state, with opposed spins and no net moment, has a gap of 0.28 eV. The list leaves out further states, from +29 up.", "Calculated moments can open a gap as narrow as this crystal's in one that is really a metal, as r²SCAN's do in TaSe₂, though a real gap may also be wider."]}}